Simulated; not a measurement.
{"formula": "In2SbP", "space_group": "P-4m2", "property": "surface energy and work function", "of": {"face": "(1 0 0)", "terminations": ["InSb, with InP at 2.19 Å beneath it as cut", "InP, with InSb at 2.19 Å beneath it as cut"]}, "method": {"name": "r²SCAN+rVV10 on a slab", "program": "dft", "known_error": "In our r²SCAN tests, work functions were 0.2 eV too low on average and up to 0.7 (37 faces of 16 crystals), and five elements' mean surface energies within 21% of measurement; compounds' are untested."}, "notes": ["The surface stress is rough: in our test on one face of a metal, it went from 0.8 to 1.9 N/m with the mesh and the thickness.", "The cut breaks 3.7 In–P (2.60 Å) and 3.7 In–Sb (2.78 Å) bonds per nm², for the two new faces together.", "The slab's two sides differ, so its energy and stress are their means, and any pair of numbers is in the order of the terminations.", "The slab is bare and stoichiometric. A learned potential (PET-OMat) chose its cut and starting positions, from which r²SCAN+rVV10 relaxed it, with its middle held. A reconstruction may have been missed, and no other thickness was tried.", "The values leave out spin–orbit coupling."], "caution": "Some of these results are doubtful; see the notes after them.", "values": {"mean_surface_energy_J_per_m2": 0.62, "work_function_eV": null, "mean_tensile_surface_stress_averaged_over_directions_N_per_m": 0.4, "outer_atoms_move_out_from_slab_middle_A": [{"In": -0.64, "Sb": 0.38}, {"In": -0.37, "P": 0.1}]}, "structure": {"cell": {"a": 4.38, "c": 6.221}, "sites": [["In", "2g", 0, 0.5, 0.2748], ["Sb", "1a", 0, 0, 0], ["P", "1c", 0.5, 0.5, 0.5]], "relaxed_in": "r²SCAN+rVV10", "starting_structure": "a calculated one from the Open Quantum Materials Database", "slab": {"atoms": 16, "thickness_A": 17.5, "surface_cell": {"a": 4.38, "b": 6.22, "gamma": 90.0}}}, "ground_state": {"method": "r²SCAN+rVV10", "program": "dft", "energy_above_hull_meV_per_atom": 51, "magnetic_order": "none"}, "notes_on_the_results": {"notes": ["The crystal has next to no gap, but the slab has one of 0.58 eV, and its Fermi level is taken at the middle of that. So its levels are unreliable, and aren't given as values.", "The remaining notes are on the crystal's structure and ground state.", "In r²SCAN+rVV10, a gap as narrow as this crystal's is often half the real one, or less."]}, "run_times": {"this_property": ["The learned potential PET-OMat, first guess at the structure, which DFT may not use (4 atoms): 7 s on 4 vCPUs (AMD EPYC).", "The learned potential PET-OMat, screening and relaxations of candidate slabs, 3 runs (at most 112 atoms): from 48 s (1 face) to 2.6 min (12 faces) on 16 vCPUs (AMD EPYC), summing to 4.3 min.", "r²SCAN+rVV10 relaxation in a fixed cell, 4 runs (cell with vacuum): from 33 s (16 atoms, 54 k-points, 4 steps) to 2.6 min (24 atoms, 45 k-points, 8 steps) on 16 vCPUs (Intel Xeon), summing to 5.2 min.", "r²SCAN+rVV10 single point, 6 runs: from 11 s (8 atoms, 891 k-points) to 79 s (28 atoms, 63 k-points, cell with vacuum) on 16 vCPUs (Intel Xeon), summing to 4.5 min.", "r²SCAN+rVV10 single point, 2 runs (4 atoms): 45 s (1,755 k-points) and 3.0 min (1,890 k-points) on 4 vCPUs (Intel Xeon).", "r²SCAN+rVV10 single point with band energies, 3 runs (cell with vacuum): from 45 s (16 atoms, 117 k-points, bands at 26 k-points) to 73 s (28 atoms, 63 k-points, bands at 16 k-points) on 16 vCPUs (Intel Xeon), summing to 3.0 min.", "Together these used 4.8 vCPU-hours.", "These runs were for 4 cuts of its faces together."]}}